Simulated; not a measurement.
{"formula": "Nb2NiSe6", "space_group": "C2/m", "property": "relaxed structure and formation energy", "method": {"name": "r²SCAN+rVV10", "program": "dft", "known_error": "On layered crystals in our tests, it missed measured formation enthalpies by 0.08 eV per atom and volumes by 1.9% on average. Its competing phases and elements may have used any of our builds. Put on one zero, their energies agreed within 0.13 meV per atom in nine of ten, but about one magnetic run in fifty ended in another state."}, "notes": ["A learned potential took the relaxation's first steps, and DFT finished it. No distortion of lower symmetry was looked for, except any that an order of spins or orbitals brings, so the crystal may be unstable against one.", "The hull is built from a list of measured and predicted phases of these elements, in the same method. Most of those were relaxed by a learned potential and then loosely by DFT, which in a few left the potential's cell as it was.", "In our tests the cohesive energies of 22 transition metals missed by 0.4 eV per atom on average, and a compound carries its elements' errors in proportion.", "The states at the Fermi level are averaged over about 0.1 eV.", "A label such as Se1 counts that element's sites, in the structure's order.", "The formation energy is relative to ferromagnetic fcc Ni, bcc Nb and trigonal Se.", "Our list of phases has no other structure of this formula, so none was compared."], "structure": {"cell": {"a": 12.612, "b": 3.396, "c": 10.391, "beta": 118.29}, "sites": [["Ni", "2a", 0, 0, 0], ["Nb", "4i", 0.3225, 0, 0.7145], ["Se", "4i", 0.0021, 0, 0.2246], ["Se", "4i", 0.208, 0, 0.1171], ["Se", "4i", 0.3415, 0, 0.4625]], "relaxed_in": "r²SCAN+rVV10", "before_relaxation": {"source": "a calculated one from the Open Quantum Materials Database", "space_group": "C2/m", "cell": {"a": 13.996, "b": 3.398, "c": 11.007, "beta": 123.04}, "sites": [["Ni", "2a", 0, 0, 0], ["Nb", "4i", 0.3258, 0, 0.7149], ["Se", "4i", 0.0088, 0, 0.2187], ["Se", "4i", 0.1993, 0, 0.1233], ["Se", "4i", 0.3333, 0, 0.4689]]}}, "values": {"formation_energy_eV_per_atom": -0.785, "energy_above_hull_meV_per_atom": 14, "cohesive_energy_eV_per_atom": 4.64, "band_gap_eV": 0.0, "states_at_fermi_level_per_eV_per_atom": 0.2, "unenhanced_sommerfeld_coefficient_mJ_per_K2_per_mol_of_atoms": 0.47, "density_g_per_cm3": 6.09, "volume_Å3_per_atom": 21.77, "magnetic_order": "none", "dimensions_of_bonding": 2, "is_polar": false, "nearest_neighbours_Å": {"Ni–Se": 2.31, "Nb–Se": 2.59}, "neighbours": {"Ni": "4 Se (2 at 2.31 and 2 at 2.32 Å) [NiSe₄ square]", "Nb": "7 Se at 2.59 to 2.74 Å", "Se1": "1 Ni at 2.32 Å and 2 Nb at 2.62 Å", "Se2": "1 Ni at 2.31 Å and 2 Nb at 2.59 Å", "Se3": "3 Nb (2 at 2.63 and 1 at 2.74 Å)"}, "shortest_distances_of_other_pairs_Å": {"Ni–Nb": 3.23, "Ni–Ni": 3.4, "Nb–Nb": 3.4}, "lowest_mixture_of_other_formulas": [{"formula": "Nb2Ni3Se8", "space_group": "Pbam", "share_of_atoms": 0.481, "formation_energy_eV_per_atom": -0.701, "structure_is_by_analogy": true}, {"formula": "NbSe3", "space_group": "P2_1/m", "share_of_atoms": 0.296, "formation_energy_eV_per_atom": -0.801, "structure_is_from": "the Materials Project"}, {"formula": "NbSe2", "space_group": "P6_3/mmc", "share_of_atoms": 0.222, "formation_energy_eV_per_atom": -1.009, "structure_is_from": "the Materials Project"}], "energy_above_that_mixture_meV_per_atom": 14}, "notes_on_the_results": {"notes": ["Through its 4 Se, Ni shares edges with 4 Nb. Through its 7 Se, Nb shares faces with 2 Nb, and edges with 2 Ni and 2 Nb.", "The strongest bonds, judged by their lengths, form layers, and the shortest contact between those is Se–Se at 3.52 Å.", "No lower state came from starting with parallel or opposed spins.", "It has no gap, as the valence and conduction bands overlap, by at least 0.59 eV."]}, "run_times": {"relaxation_and_ground_state": ["The learned potential PET-OMat, first guess at the structure, which DFT may not use (9 atoms): 11 s on 4 vCPUs (AMD EPYC).", "r²SCAN+rVV10 single point (9 atoms, 48 k-points, spin-polarised): 16 s on 4 vCPUs (AMD EPYC).", "r²SCAN+rVV10 single point, 10 runs (light settings): from 7 s (9 atoms, 225 k-points) to 32 s (18 atoms, 135 k-points, spin-polarised) on 16 vCPUs (AMD EPYC), summing to 2.4 min.", "r²SCAN+rVV10 relaxation, 3 runs (9 atoms): from 12 s (225 k-points, 2 steps) to 25 s (225 k-points, 10 steps) on 16 vCPUs (AMD EPYC), summing to 56 s.", "r²SCAN+rVV10 single point with band energies, 3 runs (9 atoms, 240 k-points): from 10 s (bands at 41 k-points) to 15 s (bands at 314 k-points) on 16 vCPUs (AMD EPYC), summing to 36 s.", "Together these used 65 vCPU-minutes."]}}